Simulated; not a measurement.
{"property": "capture of carriers at a defect's level", "host": "zircon, ZrSiO₄", "formula": "ZrSiO4", "space_group": "I4_1/amd", "defect": "a vacancy of O", "symbol": "v_O", "level": "(0/-1)", "series": ["Capture at the levels of v_O in zircon, ZrSiO₄", "Capture at the (0/-1) level of v_O in zircon, ZrSiO₄, alone and with a neighbouring defect", "Capture at the (0/-1) level of defects on a site of O in zircon, ZrSiO₄", "Capture at the (0/-1) level of a vacancy on an anion's site, in several hosts"], "method": "Every value is calculated by DFT, and not measured, in our plane-wave PAW DFT code. Each is under its method's name: the screened hybrid HSE06; DD-r²SCAN, which is r²SCAN with a share of 1/ε∞ = 0.257 of unscreened exact exchange; the middle-range hybrid HISS; or plain r²SCAN, whose gap is too narrow. The cell has 180 sites, on r²SCAN's lattice, with one mean-value k-point and smooth cutoffs centred on 510 eV (HSE06 and HISS) and 540 eV (DD-r²SCAN and r²SCAN). Each charge's start came from a search of many sites, shapes and spins in r²SCAN and HSE06, on an earlier build. HSE06 relaxed those starts. To find two states that a downhill path joins, one charge's structure is then given the other charge and relaxed. Each method relaxed both states at those spins, and followed each along the line through the minima, with closed shells kept unpolarised. Lower electronic states were searched for at both minima's structures, and not at the other points. The points take a looser SCF tolerance than the default, which moved a test's energy by under 0.2 meV. Where the carrier leaves its orbital on the defect, the difference of the two curves is extended as a straight line. Levels have Kumagai and Oba's correction (Phys. Rev. B 89, 195205), and count from that method's own band edges. The ions beyond the cell are added, as a second vibration that a point charge displaces, to the relaxation energies, Huang–Rhys factors, light, barriers and cross-sections. Cross-sections follow Alkauskas, Yan and Van de Walle (Phys. Rev. B 90, 075202), on each method's anharmonic curves. All take HSE06's electron–phonon coupling with the bands within 26 meV of the edge, uncorrected for the cell's charge, and a point charge's Sommerfeld factor at HSE06's harmonic mean mass. That analysis is by our own code. There is no spin–orbit coupling, dispersion term, vibrational entropy or narrowing of the gap by vibrations.", "lab_check": {"result": "This kind missed most of the marks that were set before it was compared with measurements. Only its levels passed. The figures are HSE06's, mostly for Si, Ge and GaN, and no gate oxide or silicon nitride was checked.", "levels": "Passed in HSE06 and DD-r²SCAN, and missed in the other two. 55 of 57 were found, and missed by 0.13 eV on average (10% of the gap), and by up to 0.67. DD-r²SCAN's missed by 0.13, HISS's by 0.18 and r²SCAN's by 0.28. Differences within a host missed by 0.14 eV, which is 90% of their mean size, though those over 0.2 eV had the right sign in 93% of pairs. The only three in oxides (Ga₂O₃ and ZnO) were all about 0.4 eV too shallow (34 to 71% of their depth). HSE06's gaps of GaN and AlN are 8% too narrow, and the other hybrids' 5 to 16% too wide. Oxides' gaps may be further off.", "relaxation_energies": "Missed. 20 were too large by 0.17 eV on average (53% of the measured mean), as an offset and not a factor, and the other hybrids' were larger still. In GaN about 0.07 eV of that comes from how the measured ones are defined. Changes within a host were good to 28%, and those over 0.1 eV had the right sign in 96% of pairs. Ten phonon energies were 37% too low, largely as they leave out the ions beyond the cell.", "light": "Missed. All 16 energies were too low, by 0.45 eV on average (17%; DD-r²SCAN's missed by 12% and HISS's by 11%) and by up to 1.3 in ZnO, though changes over 0.2 eV within a host all had the right sign. Ten widths in GaN were within 11% on average, but their order was unreliable.", "cross_sections": "Missed badly. 30 of 44 got a value. The 16 that release under three times their relaxation energy were off by a median factor of 10, and by up to 10⁵. The other 14 were off by a median factor of about 6,000, and by up to 10¹⁰ or more, nearly all too low, as were all 7 at attractive centres.", "barriers": "Missed. The cross-sections' own had a value for only 11, which missed by 0.02 eV on average, or as much as their size. Of the 16 classical barriers on the curves, 8 were under 0.1 eV, and the rest were 0.12 to 2.3 eV. So a high barrier or a small cross-section here doesn't show that the real capture is slow."}, "known_error": "A random sample, of 69 levels of 25 defects, was repeated in HSE06 in a cell about twice as large, at one k-point. In gaps over 2 eV the levels moved by 0.3% of the gap on average, the relaxation energies by 1.5% of their mean and the barriers by 5% of theirs. In narrower gaps those were 1.3%, 7% and 27%, the last mostly in a few cases. Cross-sections typically moved under twofold, but at worst by over 10⁵ (in Ge). By the later, fuller set of those repeats, about one in nine distances between the minima, and one in seven Huang–Rhys factors, moved by 10% or more. Searching 26 crossings in all coordinates changed their barriers by about 20% of their mean, and lowered 5 by over 0.1 eV. In a small cell, VASP's HSE06 repeated 172 sums of the two relaxation energies to 0.3% of their mean in the wider gaps, and to 0.5% in the narrower. In one more it ended in another electronic state, and was 55% higher. A barrier that rests on an extended curve is rough. Searching 61 defects again, with three times the random moves, found a lower state at 7 of their 183 stable charges (4%).", "definitions": "Q is the mass-weighted distance along the straight line from the higher charge's minimum (x = 0) to the lower's (x = 1). A charge's relaxation energy is its energy at the other's structure above its own minimum. Its phonon energy is from the cell's curvature along Q about that minimum, and its Huang–Rhys factor counts the phonons in its relaxation. A barrier on the curves is the least classical energy at which the two states meet, with the carrier at its band's edge. Tunnelling or a crossing off the line can make a real activation energy far lower, and a repulsive centre's field adds to it. Marcus's is (released − λ)²/4λ, for the mean relaxation energy λ, where the two are within twofold. A capture is inverted if it releases more than the final charge's relaxation energy. Light's energies are vertical ones, between the level and that band's edge. They're given where they lie in the gap and both charges keep the carrier on the defect, and don't show that it glows. A width is at half height, for a Gaussian. It takes one vibration along the line for all those in the cell, and so is narrower than they would give wherever soft and stiff ones both take part. A cross-section is for direct capture by many phonons alone, into one final structure, and is the coefficient over √(3kT/m), with the density-of-states mass. It leaves out capture through excited or hydrogen-like states, other vibrations, Auger capture and light, so a real one can be far larger. The carrier is taken to be in its band, though many oxides trap holes by themselves. A host's atom between the sites, with an empty site beside it, has sometimes just swung aside by about 1 Å, with its bonds whole. A small v is a vacancy.", "band_gap_eV": {"HSE06": 6.46, "DD-r²SCAN": 7.68, "HISS": 7.42, "r²SCAN": 5.24}, "level_above_valence_band_eV": {"HSE06": 5.89, "DD-r²SCAN": 6.53, "HISS": 6.51, "r²SCAN": 5.04}, "distance_between_the_minima_u½Å": {"HSE06": 1.7, "DD-r²SCAN": 1.69, "HISS": 1.61, "r²SCAN": 1.6}, "longest_move_of_an_atom_Å": {"HSE06": 0.13, "DD-r²SCAN": 0.12, "HISS": 0.11, "r²SCAN": 0.13}, "part_of_each_relaxation_energy_from_ions_beyond_the_cell_eV": 0.29, "states": [{"charge": 0, "net_spin_μB": 0, "structure_in_HSE06": "A 3-fold site of O is empty.", "relaxation_energy_eV": {"HSE06": 0.84, "DD-r²SCAN": 0.89, "HISS": 0.91, "r²SCAN": 0.72}, "phonon_energy_meV": {"HSE06": 41, "DD-r²SCAN": 43, "HISS": 46, "r²SCAN": 38}, "Huang_Rhys_factor": {"HSE06": 16.0, "DD-r²SCAN": 17.0, "HISS": 17.0, "r²SCAN": 14.0}}, {"charge": -1, "net_spin_μB": 1, "structure_in_HSE06": "A 3-fold site of O is empty.", "relaxation_is_a_rough_one_from_an_extended_curve_in": "HSE06 and r²SCAN", "relaxation_energy_eV": {"HSE06": 0.76, "DD-r²SCAN": 0.86, "HISS": 0.89, "r²SCAN": 0.6}, "phonon_energy_meV": {"HSE06": 38, "DD-r²SCAN": 41, "HISS": 44, "r²SCAN": 32}, "Huang_Rhys_factor": {"HSE06": 15.0, "DD-r²SCAN": 17.0, "HISS": 17.0, "r²SCAN": 13.0}}], "electron_capture": {"reaction": "v_O(0) + e⁻ → v_O(-1)", "centre": "neutral", "energy_released_eV": {"HSE06": 0.57, "DD-r²SCAN": 1.15, "HISS": 0.91, "r²SCAN": 0.2}, "barrier_rests_on_an_extended_curve_in": "HSE06, DD-r²SCAN and r²SCAN", "barrier_on_the_curves_eV": {"HSE06": 0.01, "DD-r²SCAN": 0.03, "HISS": 0.0, "r²SCAN": 0.07}, "Marcus's_barrier_eV": {"HSE06": 0.02, "DD-r²SCAN": 0.02, "HISS": 0.0, "r²SCAN": 0.08}, "emitted_light_eV": {"DD-r²SCAN": 0.29}, "absorbed_light_that_frees_the_carrier_eV": {"HSE06": 1.41, "DD-r²SCAN": 2.05, "HISS": 1.82, "r²SCAN": 0.91}, "direct_multiphonon_cross_section_at_300_K_cm²": {"HSE06": 3.1e-15, "DD-r²SCAN": 2.6e-15, "HISS": 3.9e-15, "r²SCAN": 4e-16}, "its_range_among_the_hybrids_in_decades": 0.2, "in_HSE06": {"coupling_eV_per_u½Å": 0.017, "coupling_taken_at": "v_O(-1)", "Sommerfeld_factor_at_300_K": 1.0, "coefficient_at_300_K_cm³_per_s": 1.8e-08, "cross_section_cm²": {"150 K": 4.8e-15, "450 K": 2.4e-15}, "its_activation_energy_near_300_K_eV": -0.02}}, "hole_capture": {"reaction": "v_O(-1) + h⁺ → v_O(0)", "centre": "attractive", "energy_released_eV": {"HSE06": 5.89, "DD-r²SCAN": 6.53, "HISS": 6.51, "r²SCAN": 5.04}, "barrier_on_the_curves_eV": {"HSE06": "over 2.5", "DD-r²SCAN": "over 2.5", "HISS": "over 2.5", "r²SCAN": "over 2.5"}, "Marcus's_barrier_eV": {"HSE06": "over 2.5", "DD-r²SCAN": "over 2.5", "HISS": "over 2.5", "r²SCAN": "over 2.5"}, "emitted_light_eV": {"HSE06": 5.05, "DD-r²SCAN": 5.63, "HISS": 5.6, "r²SCAN": 4.32}, "its_width_at_0_K_eV": {"HSE06": 0.53, "DD-r²SCAN": 0.54, "HISS": 0.55, "r²SCAN": 0.51}, "absorbed_light_that_frees_the_carrier_eV": {"DD-r²SCAN": 7.39, "HISS": 7.4}, "doubts_on_the_cross_section": "In HSE06 the capture releases over three times its relaxation energy, where one vibration gives far too little, and other routes usually take over. An attractive centre often captures much faster through its hydrogen-like states.", "direct_multiphonon_cross_section_at_300_K_cm²": {"HSE06": "under 1e-24", "DD-r²SCAN": "under 1e-24", "HISS": "under 1e-24", "r²SCAN": "under 1e-24"}, "in_HSE06": {"coupling_eV_per_u½Å": 0.007, "coupling_taken_at": "v_O(-1)", "Sommerfeld_factor_at_300_K": 20.0}}, "agreement_between_methods": {"the_level_lies": {"in the gap's upper half": "HSE06, DD-r²SCAN, HISS and r²SCAN"}, "the_lower_barrier_on_the_curves_is": {"the electron's": "HSE06, DD-r²SCAN, HISS and r²SCAN"}, "the_electron's_capture_is": {"not inverted": "HSE06 and r²SCAN", "inverted": "DD-r²SCAN and HISS"}, "the_hole's_capture_is": {"inverted": "HSE06, DD-r²SCAN, HISS and r²SCAN"}, "range_of_λ_among_the_hybrids_as_percent_of_its_mean": 12}, "atoms_in_HSE06": {"orbital_that_takes_the_carrier": "By Löwdin's projections at x = 0.5 and one k-point, which can make like atoms differ, it has 72% on Zr1 (mostly d), and 3% on the half of the atoms that is furthest from the defect.", "bonds_and_near_distances_that_change_most_Å_from_0_to_-1": ["Zr1–Si1 3.412 → 3.254", "Zr1–O8 2.115 → 2.257", "Zr1–Zr2 3.693 → 3.565", "Zr1–O7 2.255 → 2.375", "Zr1–O5 2.137 → 2.214", "Zr3–O5 2.275 → 2.198", "Zr4–O6 2.274 → 2.197", "Zr1–O6 2.138 → 2.215", "Si1–Zr2 2.905 → 2.880"], "shortest_distances_between_a_vacancy's_neighbours_Å": ["Si–Zr 2.91 → 2.88 (2.99 in the perfect crystal)", "Zr–Si 3.41 → 3.25 (3.63 in the perfect crystal)", "Zr–Zr 3.69 → 3.56 (3.63 in the perfect crystal)"], "columns": "atom | place at x = 0, in Å from the defect's middle | move to x = 1, in Å | moments at x = 0 and 1, in μB | Bader charges likewise", "nearest_atoms": ["Si1 | 0.00 1.02 0.97 | 0.00 -0.03 -0.01 | 0.00 0.03 | 1.98 1.92", "Zr1 | 0.00 -2.10 -0.40 | 0.00 0.13 0.03 | 0.00 0.70 | 2.71 2.25", "Zr2 | 0.00 1.26 -1.93 | 0.00 -0.02 0.01 | 0.00 0.04 | 2.73 2.71", "O1 | 0.00 2.37 -0.02 | 0.00 -0.01 0.00 | 0.00 0.00 | -1.54 -1.53", "O2 | 0.00 -0.86 -2.25 | 0.00 0.03 -0.06 | 0.00 0.01 | -1.54 -1.55", "O3 | 1.21 1.17 2.12 | 0.00 -0.01 0.00 | 0.00 0.00 | -1.51 -1.51", "O4 | -1.21 1.17 2.12 | 0.00 -0.01 0.00 | 0.00 0.00 | -1.51 -1.51", "O5 | -2.09 -2.08 -0.84 | -0.07 0.00 0.02 | 0.00 0.03 | -1.53 -1.55", "O6 | 2.09 -2.08 -0.84 | 0.07 0.00 0.02 | 0.00 0.03 | -1.53 -1.55", "O7 | 0.00 -3.29 -2.32 | 0.00 -0.01 -0.03 | 0.00 0.01 | -1.53 -1.54", "Zr3 | -3.32 -2.09 1.08 | 0.02 0.00 -0.02 | 0.00 0.01 | 2.81 2.81", "Zr4 | 3.32 -2.09 1.08 | -0.02 0.00 -0.02 | 0.00 0.01 | 2.81 2.81", "O8 | 0.00 -4.18 0.00 | 0.00 -0.02 -0.01 | 0.00 0.02 | -1.52 -1.54"]}, "curves_in_HSE06": {"columns": "x | Q in u½Å | the cell's energy in eV above its own minimum, of v_O(0) | of v_O(-1). Brackets mark a point that the curve leaves out, as one charge's electrons are changing their state there or before it, and a dash one that wasn't obtained.", "points": ["-2.03 | -3.44 | 2.618 | –", "-1.51 | -2.57 | 1.414 | –", "-1.01 | -1.72 | 0.611 | –", "-0.50 | -0.85 | 0.146 | (0.780)", "0.00 | 0.00 | 0.000 | (0.449)", "0.25 | 0.42 | 0.035 | 0.264", "0.50 | 0.85 | 0.139 | 0.120", "0.75 | 1.27 | 0.309 | 0.031", "1.00 | 1.70 | 0.545 | 0.000", "1.54 | 2.61 | 1.265 | 0.143", "2.10 | 3.57 | 2.326 | 0.600", "2.68 | 4.56 | 3.737 | 1.399", "3.30 | 5.60 | 5.566 | 2.600"]}, "host_crystal": {"primitive_cell_Å": ["3.3114 3.3114 2.9940", "-3.3114 -3.3114 2.9940", "3.3114 -3.3114 -2.9940"], "supercell_matrix": [[-3, -2, -2], [2, 0, -1], [0, -1, 2]], "nearest_image_Å": 13.8, "means_over_directions_in_r²SCAN": {"optical_permittivity": 3.89, "static_permittivity": 12.4, "mean_longitudinal_optical_phonon_meV": 97}, "masses_of_one_band_and_valley_in_HSE06": {"electron": {"density_of_states": 4.3, "harmonic_mean": 3.1}, "hole": {"density_of_states": 3.8, "harmonic_mean": 2.2}}}, "run_times": ["HSE06 relaxation and search for lower electronic states in our DFT code, 3 runs (179 atoms): 24 to 37 s each on one H100.", "HSE06 in our DFT code: both charges' relaxations, the points of both curves, and the searches for lower electronic states (179 atoms): 192 s on one H100.", "HSE06 relaxation of the perfect supercell, and band edges in the primitive cell, in our DFT code (180 atoms): 14 s on one H100.", "HSE06 electron–phonon couplings with the band edges in our DFT code (179 atoms): 222 s on one H100.", "DD-r²SCAN in our DFT code: both charges' relaxations, the points of both curves, and the searches for lower electronic states (179 atoms): 259 s on one H100.", "DD-r²SCAN relaxation of the perfect supercell, and band edges in the primitive cell, in our DFT code (180 atoms): 16 s on one H100.", "HISS in our DFT code: both charges' relaxations, the points of both curves, and the searches for lower electronic states (179 atoms): 242 s on one H100.", "HISS relaxation of the perfect supercell, and band edges in the primitive cell, in our DFT code (180 atoms): 27 s on one H100.", "r²SCAN in our DFT code: both charges' relaxations, the points of both curves, and the searches for lower electronic states (179 atoms): 822 s on 32 vCPUs (AMD EPYC 9755).", "r²SCAN relaxation of the perfect supercell, and band edges in the primitive cell, in our DFT code (180 atoms): 18 s on 32 vCPUs (AMD EPYC)."]}